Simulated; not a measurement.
{"formula": "Ca2Rh3O8", "space_group": "C2/m", "property": "orbital make-up of the electronic states", "method": {"name": "r²SCAN, with Löwdin's projections of the states", "program": "our DFT code", "known_error": "In our tests on 61 crystals, our DFT code and VASP agreed within 0.05 eV on a centre and 1 point on a share nine times in ten, but another choice of orbitals often changes a share by 10 to 60% of itself, and typically moves a centre by 0.1 eV, or by 0.3 for an early metal's d and 0.7 for a metal's p."}, "notes": ["Our DFT code projects the states on free atoms' orbitals, made orthogonal by Löwdin's method, and our own script averages over energy, so counts and shares are approximate.", "A shell's centre is the mean energy of the middle 80% of its filled states, over all its element's atoms, and its marks are the means around their 10% and 90% points. Its count includes its share of the bonds, so a formally empty shell has one too.", "What a shell has below the lowest energy that is counted, as in the 2s bands of N, O and F, is left out, so its count can be short.", "Energies are from the valence-band top, and states are counted down to −12 eV. A shell may have gaps between its marks, so its centre is a mean and needn't be a level. Weight in a distant band can pull a mark far out, and the centre too.", "The shares of the highest filled and the lowest empty state are means over any states that are degenerate with them. Those within 0.3 eV can differ, since a flatter band nearby can outweigh that state.", "The rest of the states lies in shells that aren't named, such as most elements' outer s, or in no orbital, as between the atoms. Most metals' empty p shells aren't projected on, so their neighbours' counts and shares take in part of that weight.", "The empty d shell of Ca is projected on for the shares, and not for the counts.", "The d shell of Ca is wide enough to take in part of the neighbours' states, so its weight in the filled states can be too high.", "The remaining notes are on the crystal's structure and ground state.", "r²SCAN can choose the wrong magnetic order, or give one to a crystal that really has none."], "caution": "The crystal's structure or ground state is in some doubt; see the notes after the results.", "values": {"filled_shells": {"Rh 4d": {"electrons_per_atom": 7.0, "centre_eV": -3.18, "lower_mark_eV": -6.3, "upper_mark_eV": -0.4}, "O 2p": {"electrons_per_atom": 4.9, "centre_eV": -3.72, "lower_mark_eV": -6.1, "upper_mark_eV": -1.1}}, "shares_within_0.3_eV_of_the_valence_band_top_percent": {"Rh 4d": 55, "O 2p": 40, "Ca 3d": 1, "the rest": 3}, "shares_within_0.3_eV_of_the_conduction_band_bottom_percent": {"Rh 4d": 55, "O 2p": 41, "Ca 3d": 2, "the rest": 3}, "shares_of_the_highest_filled_state_percent": {"Rh 4d": 52, "O 2p": 44, "Ca 3d": 1, "the rest": 3}, "shares_of_the_lowest_empty_state_percent": {"Rh 4d": 56, "O 2p": 40, "Ca 3d": 2, "the rest": 2}}, "structure": {"cell": {"a": 10.984, "b": 6.149, "c": 5.197, "beta": 110.42}, "sites": [["Ca", "4i", 0.2751, 0, 0.8369], ["Rh", "2a", 0, 0, 0], ["Rh", "4h", 0, 0.2564, 0.5], ["O", "4i", 0.0999, 0, 0.4137], ["O", "4i", 0.3992, 0, 0.5564], ["O", "8j", 0.1052, 0.2226, 0.8966]], "relaxed_in": "r²SCAN", "starting_structure": "a calculated one from the Alexandria database"}, "ground_state": {"method": "r²SCAN", "program": "our DFT code", "energy_above_hull_meV_per_atom": 17, "magnetic_order": "antiferromagnetic"}, "notes_on_the_results": {"notes": ["The remaining notes are on the crystal's structure and ground state.", "In its magnetic order, a distortion strains the crystal by up to 0.3% and shifts atoms by up to 0.01 Å, which is averaged out in the structure that is given.", "Without a U, the gap in r²SCAN of a compound with moments on an open d shell can be several times too narrow.", "The ground state leaves out spin–orbit coupling, which is strong on Rh, and can change or remove the moments, and with them the order and any gap."]}, "run_times": {"this_property": ["Our DFT code, r²SCAN single point with density of states, 2 runs (26 atoms, 100 k-points, 630-point k-mesh for the density of states, spin-polarised): 2.2 to 2.5 min each on 16 vCPUs (AMD EPYC).", "Of these, the runs added for the analysis of the shells (methods run: r²SCAN) used 35 vCPU-minutes.", "Of these, the runs added for the analysis of the band edges (methods run: r²SCAN) used 41 vCPU-minutes.", "A calculation may also rest on runs that weren't added for it."]}}